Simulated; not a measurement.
{"material": "amorphous Ta₀.₉Y₀.₁O₂.₄ on monolayer WS₂", "family": "amorphous insulators on monolayer channels", "design": {"channel": "WS2", "host": "Ta", "guest": "Y", "share": 0.1, "nitrogen": 0}, "what": "band alignment of amorphous Ta₀.₉Y₀.₁O₂.₄ and monolayer WS₂, as the mean of 16 stacks", "method": "A stack is periodic, with one perfect trigonal prismatic sheet of 12 formula units between the two faces of a film of the insulator. The film was melted and quenched alone by the learned potential PET-MAD, with every mass set to 25 u, and four hydrogens on each face, which extra anions balance (two H₂O in an oxide). Restraints kept it within 21 Å, the anions apart, and each hydrogen on an anion near its face. That potential, with D3's dispersion, laid the sheet on the film and set the stack's height. Then r²SCAN+rVV10 relaxed its atoms for up to about eight steps at Γ, and r²SCAN at one other k-point lined up the sheet and the film's middle by the potentials at their atoms. The insulator's edges are medians over 6 cells of the glass alone, which PET-MAD quenched and r²SCAN relaxed. They are from PBE0 with 1/ε∞ of exact exchange, in one snapshot of PET-MAD's zero-point and 300 K vibrations. The sheet is cut from the 2H crystal, as r²SCAN+rVV10 relaxes that. Its edges are the free sheet's in HSE06, each moved as spin–orbit coupling moves r²SCAN's. The code is our DFT code, but for the crystal, the spin–orbit shifts and the glass's ε∞, which are VASP's. The optical permittivity is from r²SCAN in VASP.", "check_against_measurements": {"summary": "This method failed its check, against 20 barriers for holes by photoemission on MoS₂ and WS₂ of one or more layers. A change of insulator was 1.31 eV off (root mean square), where 0.5 was allowed and predicting no change gives 1.28. The values were 1.0 eV off, and the worst, one each of TiO₂ and ZnO, 2.5 eV. Three changes of channel on silica were 0.95 eV off, against 0.57. Six conduction edges by internal photoemission were from 0.4 eV too low to 1.4 eV too high. These figures are from before hydrogen was tethered to the anions in the melt. The channel's gap, which the barrier for electrons subtracts, is unchecked, as are the density, the permittivity and the bonds.", "properties": {}}, "caveats": ["The barriers rest on the dipoles of the film's faces, which the potential and the assumed amount of hydrogen set, and the standard errors leave that out. The potential feels no long-range field, and nothing keeps a film unpolarised. So a stack's barriers are for the film's middle, between faces whose own can differ by 2 eV. An insulator that is grown on a sheet may meet it quite differently, and its screening of the sheet's gap isn't included.", "A stack has a gap if r²SCAN gives it over 0.3 eV at its one k-point. The others are averaged in, and the mean is unsound if they are the majority.", "By our own rule, a cell is partly crystallised if its cations' strongest Bragg peak is over half a perfect crystal's. Glassy ones have 0.15 to 0.4 of it, and some lie between.", "The hybrid's gaps of these glasses can miss those of real films by about 2 eV either way. Silica's is 9.9 eV against a measured 8.9 (Afanas'ev and Stesmans, 2000).", "The quick quench leaves defects in some films, such as molecules of water, or silicon with under four anions."], "percent_of_stacks_with_a_gap": 100.0, "channel_gap_ev": 2.09, "values": {"electron_barrier_ev": 0.688, "hole_barrier_ev": 2.789, "insulator_gap_ev": 5.567, "density_g_cm3": 6.739, "optical_permittivity": 3.886}, "standard_errors_of_sampling": {"electron_barrier_ev": 0.115, "hole_barrier_ev": 0.088, "insulator_gap_ev": 0.091, "density_g_cm3": 0.034, "optical_permittivity": 0.035}, "standard_deviation_between_stacks_ev": 0.308, "with_the_glass_edges_from": {"r2scan": {"electron_barrier_ev": 0.003, "hole_barrier_ev": 1.858}, "hse06": {"electron_barrier_ev": 0.385, "hole_barrier_ev": 2.532}, "dielectric_dependent_pbe0_at_rest": {"electron_barrier_ev": 0.776, "hole_barrier_ev": 2.982}}, "partly_crystallised_but_counted_with_the_rest": {"stacks": "0 of 16", "cells_of_the_glass": "0 of 6"}, "estimate_for_four_sheets": {"how": "No such stack was calculated. Four free sheets' edges are placed by the potentials at their outermost sheet's atoms, in the monolayer's line-up. They are from a 6×6 k-mesh, which can widen the gap by about 0.1 eV.", "electron_barrier_ev": 0.723, "hole_barrier_ev": 3.17, "channel_gap_ev": 1.674}, "definitions": "The barrier for holes is the channel's valence edge less the insulator's, and that for electrons is the insulator's conduction edge less the channel's. By our own rule, the glass's valence edge passes over one filled level for every 20 anions, which in oxides usually puts it 0.2 to 0.7 eV under the highest, and with nitrogen can put it further. Its conduction edge passes over up to as many empty levels that are spread over fewer than ten atoms.", "run_times": ["r²SCAN and HSE06 on the channel in our DFT code, 2 runs (3 to 12 atoms): 22 to 28 s each on 16 vCPUs (AMD EPYC, Intel Xeon).", "melt, quench and vibrations of the glass with PET-MAD, 6 runs (102 atoms): 2,096 to 2,597 s each on 4 vCPUs (AMD EPYC).", "r²SCAN relaxation of the glass in our DFT code, 6 runs (102 atoms): 348 to 755 s each on 16 vCPUs (AMD EPYC).", "levels of the glass in our DFT code, once with HSE06 and twice with dielectric-dependent PBE0, 6 runs (102 atoms): 241 to 563 s each on 16 vCPUs (AMD EPYC).", "melt and quench of the film with PET-MAD, 16 runs (121 atoms): 1,140 to 2,093 s each on 4 vCPUs (AMD EPYC, Intel Xeon).", "relaxation of the sheet on the film with PET-MAD and D3, 16 runs (157 atoms): 261 to 845 s each on 4 vCPUs (AMD EPYC, Intel Xeon).", "r²SCAN+rVV10 relaxation of the stack in our DFT code, 16 runs (157 atoms): 61 to 223 s each on 16 vCPUs (AMD EPYC, Intel Xeon)."]}